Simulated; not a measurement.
{"step": "SiBr2Cl* → SiBrCl* + Br*", "face": "ScSi(010)", "about": "Part of a network of reactions for the thermal atomic layer deposition of ScSi on itself. The slab was cut from the crystal at rev-vdW-DF2's lattice (a = 3.975, b = 9.870, c = 3.658 Å), and is 7.6 Å thick, with its lowest 50% of atoms held and Sc and Si outermost. In rev-vdW-DF2 it had the lowest surface energy of 26 endings of 9 low-index faces that aren't polar, each in its smallest cell, at chemical potentials midway between those of the film's equilibria with its two neighbouring solids. In rev-vdW-DF2's tests of this slab with Cl, CO and an adatom, a finer k-mesh than the energies' moved an energy of adsorption by up to 0.01 eV (0.6%), a wider cell (where the site was the same) by 0.007 eV (0.3%), and more held layers by 0.02 eV (1.1%), where the percentages are of those energies' mean size. Its low work function can bring the program's warning of density in the vacuum, but 7.5 Å more vacuum moved the energies of HN(CH₃)₂, CH₃ and Br by at most 0.001 eV (0.1% of their binding).", "method": "Plane-wave PAW DFT in our DFT code. rev-vdW-DF2 made the structures and vibrations, from starts that learned potentials proposed, and r²SCAN+rVV10, optB88-vdW and RPBE are single points on those structures. optB88-vdW is close kin to rev-vdW-DF2, so their agreement shows little, and RPBE has no dispersion, so it binds large fragments too weakly. A star marks what is adsorbed. Each fragment is alone in its cell on a clean face, where a film that grows is crowded and rough. Energies are electronic, with no zero-point energy unless they say so. The slab is Sc32Si32, with its lowest 32 atoms held, in a cell of 1.16 nm² by 25 Å, with a dipole correction. Its k-mesh is 2×2 shifted for structures and 3×3 for energies, which are extrapolated from a Gaussian smearing of 0.2 eV. Each energy had a search for lower electronic states. rev-vdW-DF2's also tested for a magnet, and the other methods have spin only where it found one. Wavenumbers are with the slab held still, so by the reduced mass the stretch of a bond to one of its atoms is too low, by up to about half where that atom is much the lighter. Reactants and products are each at their lowest found, and apart, from runs that aren't among those timed here. Atoms count as bonded within 1.22 times the sum of their covalent radii plus 0.1 Å, and hollows of different stacking aren't told apart.", "search": "The learned potential PET-MAD began 18 scans and 40 guesses with the bonds half made, and refined the lowest, which it also tried at 24 other places. Another learned potential climbed from 32 copies of the lowest tops. DFT tried 4 of the lowest paths, and a lower one may exist. Moves between sites and conformers are taken to be faster than the step. One calculator jumped between all these structures, which is the likely cause of any warning on its trajectory's energy.", "known_errors": ["Against 15 barriers of small molecules on Ru, Rh, Ir and NiAl, derived from measurements (three are those of functionals that match molecular beams, one of them RPBE), the mean absolute error was 0.41 eV (46% of the mean size) in rev-vdW-DF2, 0.50 (55%) in r²SCAN+rVV10, 0.35 (39%) in optB88-vdW and 0.16 (18%) in RPBE. On average rev-vdW-DF2 put the 7 from the gas 0.56 eV (77%) too low, the 5 splittings on the surface 0.29 eV (31%) too low and the 3 recombinations 0.28 eV (22%) too high. In rev-vdW-DF2, 29 differences between them of over 0.2 eV (0.87 on average) were 58% off, and 86% had the right sign. So rev-vdW-DF2 missed our pass mark (0.2 eV and 25%, with differences under 50% off and 85% right in sign). RPBE met it. Trends between faces are barely tested. No measured case had a halogen, a precursor or a large ligand, or was on Mo or a silicide.", "A random 162 steps were searched again on PET-MAD alone, about three times as hard and from another seed. In rev-vdW-DF2 its top was over 0.1 eV lower (about 14% of a typical barrier) in 24, and that much higher in 11. Only 10 of the lower ones were converged saddles that lead to the products, and those were at most 0.5 eV lower.", "As a test of the program alone, VASP made r²SCAN+rVV10 single points on the same structures for 1099 steps of smaller fragments without spin. Its barriers differed from our DFT code's by a mean 0.004 eV (0.6% of their mean size), and by at most 0.03."], "outcome": "The top is a saddle that was converged on DFT's forces, with a negative curvature along its mode. DFT relaxations from its two sides gave the structures before and after it. Those could stop at 0.05 eV/Å, so either may be a shelf and no true minimum.", "top_above_the_reactants_eV": {"rev-vdW-DF2": 0.01, "r²SCAN+rVV10": 0.02, "optB88-vdW": 0.0, "RPBE": 0.02, "range": "0.02 eV, of values near zero (0.02 eV without RPBE)"}, "reaction_energy_eV": {"rev-vdW-DF2": -1.29, "r²SCAN+rVV10": -1.34, "optB88-vdW": -1.32, "RPBE": -1.23, "range": "0.11 eV, 8% of their mean size (0.05 eV without RPBE)", "signs": "agree"}, "rates": {"about": "By transition-state theory, at kT/h over the highest in free energy of the top and the two sides, with no tunnelling, diffusion or count of equivalent paths. Where two fragments meet, a constant is per site, and is to be multiplied by both coverages. The adsorbate's atoms vibrate harmonically on a rigid slab, with imaginary modes and those under 50 cm⁻¹ raised to that, which understates the entropy of what is loosely bound.", "°C": [200, 300, 400], "forward": {"rev-vdW-DF2_zero_point_change_to_the_top_eV": -0.01, "rev-vdW-DF2_prefactor_over_the_top_at_300_°C_per_s": "2.0e+12", "log10_rate_constant_per_s": {"rev-vdW-DF2": [12.2, 12.2, 12.3], "r²SCAN+rVV10": [12.1, 12.2, 12.2], "optB88-vdW": [12.3, 12.3, 12.3], "RPBE": [12.1, 12.2, 12.2], "range": [0.2, 0.1, 0.1], "range_without_RPBE": [0.2, 0.1, 0.1]}}, "backward": {"rev-vdW-DF2_zero_point_change_to_the_top_eV": 0.0, "rev-vdW-DF2_prefactor_over_the_top_at_300_°C_per_s": "2.0e+12", "log10_rate_constant_per_s": {"rev-vdW-DF2": [-1.6, 0.8, 2.5], "r²SCAN+rVV10": [-2.3, 0.3, 2.1], "optB88-vdW": [-1.8, 0.7, 2.4], "RPBE": [-1.1, 1.3, 2.9], "range": [1.2, 1.0, 0.8], "range_without_RPBE": [0.7, 0.5, 0.4]}}}, "in_rev-vdW-DF2": {"apart": {"SiBr2Cl*": "Si to 1 Sc; Br to 2 Sc; Br to 1 Sc", "Br*": "Br to 2 Sc", "SiBrCl*": "Cl to 2 Sc; Si to 4 Sc and 1 Si; Br to 2 Sc"}, "along_the_path": {"before": {"eV_against_the_top_on_the_structures_mesh": 0.0, "parting_Si2–Br3_Å": 2.64, "bonded": "Si to 1 Sc; Br to 2 Sc; Br to 1 Sc"}, "top": {"eV_against_the_top_on_the_structures_mesh": 0.0, "parting_Si2–Br3_Å": 2.83, "bonded": "Si to 1 Sc; Br to 2 Sc; Br to 1 Sc"}, "after": {"eV_against_the_top_on_the_structures_mesh": 0.0, "parting_Si2–Br3_Å": 3.22, "bonded": "Si to 1 Sc; Br to 2 Sc; Br to 1 Sc"}}, "at_the_top": {"bonds_to_the_slab_Å": {"Si2–Sc(s)": [2.67], "Br3–Sc(s)": [2.81, 2.84], "Br4–Sc(s)": [2.72]}, "own_bonds_Å": {"Cl1–Si2": 2.12, "Si2–Br3": 2.83, "Si2–Br4": 2.49}, "bader_charge_e": -1.18, "bader_charges_e": {"Cl1": -0.73, "Si2": 0.83, "Br3": -0.65, "Br4": -0.63}, "work_function_eV": {"clean": 2.93, "with_it": 4.05}, "d_band_centre_of_the_bonded_atoms_when_clean_eV": 1.38, "largest_move_of_a_slab_atom_Å": 0.16, "wavenumbers_cm-1": "21 37 47 61 76 90 102 116 131 158 236 450", "structure_Å": "Cl1 0.00 0.00 4.23; Si2 0.33 0.66 2.24; Br3 2.88 -0.56 2.35; Br4 1.41 2.84 2.78; Sc(s) -1.19 0.71 0.04; Sc(s) 4.14 0.66 0.11; Sc(s) 1.77 -1.88 0.13; Sc(s) 1.27 3.40 0.12"}}, "doubts": ["Some of these results are doubtful; see the notes after them."], "notes_on_the_results": {"doubts": ["On a rigid slab the saddle has no imaginary mode, so its lowest one is left out of the rates."]}, "run_times": ["a search for a fragment's poses with the learned potential PET-MAD (68 atoms): 424 s on 16 vCPUs (AMD EPYC).", "a search for a step's saddles with the learned potential PET-MAD (68 atoms): 593 s on 16 vCPUs (Intel Xeon).", "rev-vdW-DF2 search for a saddle and its ends in our DFT code, with the learned potential PET-MAD choosing the steps, 2 runs (68 atoms): 912 to 4,733 s each on 16 vCPUs (Intel Xeon).", "rev-vdW-DF2 relaxation of a slab in our DFT code (64 atoms): 66 s on 16 vCPUs (Intel Xeon).", "rev-vdW-DF2 single point on a slab in our DFT code, with a search for lower electronic states, 3 runs (64 to 68 atoms): 26 to 318 s each on 16 vCPUs (AMD EPYC, Intel Xeon).", "r²SCAN+rVV10 single point on a slab in our DFT code, with a search for lower electronic states, 2 runs (64 to 68 atoms): 88 to 99 s each on 16 vCPUs (AMD EPYC).", "optB88-vdW single point on a slab in our DFT code, with a search for lower electronic states, 2 runs (64 to 68 atoms): 34 to 52 s each on 16 vCPUs (AMD EPYC).", "RPBE single point on a slab in our DFT code, with a search for lower electronic states, 2 runs (64 to 68 atoms): 36 to 48 s each on 16 vCPUs (Intel Xeon).", "searches for saddles and their ends with a learned potential, and not DFT (68 atoms): 14 s on one shared H100.", "rev-vdW-DF2 force constants of an adsorbate by finite differences in our DFT code (68 atoms): 242 s on 16 vCPUs (AMD EPYC)."]}